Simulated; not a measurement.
{"material": "amorphous Ge₅₈Si₄₂ oxide", "nominal_atomic_percent": {"Ge": 19.33, "O": 66.67, "Si": 14.0}, "how_its_cells_were_made": "The learned potential PET-MAD-S 1.6 cooled 6 melts of about 100 atoms (starting temperature 3900 to 4400 K) at 85 to 96 K/ps, with its pressure corrected to DFT's, to 45% of their starting temperature, and then to 300 K in a few ps. VASP, in r²SCAN+rVV10 without spin, then relaxed each glass's atoms and volume at 0 K. Springs kept the hot anions from pairing. So fast a quench leaves more disorder than a real glass has, and the composition may really crystallise or unmix.", "cell": "Number 1 of 6. One cell's values scatter about the glass's.", "atoms_in_the_cell": {"Ge": 19, "O": 66, "Si": 14}, "structure": {"method": "A learned potential's quench, last relaxed in r²SCAN+rVV10 by our DFT code.", "cubic_cell_side_angstrom": 11.453, "positions_angstrom": {"Ge": [[3.77, 4.23, 7.09], [2.0, 4.87, 0.53], [4.24, 10.3, 7.34], [3.66, 10.74, 1.8], [5.89, 8.69, 1.34], [3.06, 2.06, 0.33], [0.13, 7.47, 5.21], [6.61, 7.92, 4.39], [6.99, 8.7, 7.62], [7.0, 2.39, 4.39], [2.25, 8.03, 2.84], [4.32, 1.73, 8.81], [8.07, 9.81, 10.46], [4.8, 0.31, 4.56], [0.42, 10.25, 6.06], [10.64, 3.8, 8.67], [10.75, 4.68, 2.09], [8.45, 2.67, 7.02], [5.4, 6.39, 9.04]], "O": [[3.42, 1.41, 4.75], [10.74, 3.17, 2.97], [4.82, 0.07, 2.84], [2.79, 0.38, 0.73], [4.6, 10.38, 5.62], [1.7, 3.15, 0.5], [2.07, 4.25, 7.45], [8.23, 9.15, 8.82], [9.64, 1.89, 0.96], [9.57, 9.82, 11.35], [8.19, 2.38, 3.15], [7.66, 0.05, 10.41], [9.71, 1.95, 6.04], [6.41, 0.85, 4.97], [2.33, 7.6, 1.14], [7.07, 8.8, 0.05], [4.34, 2.59, 7.28], [2.99, 9.16, 7.69], [11.09, 10.2, 4.49], [1.99, 10.93, 5.71], [4.18, 7.56, 9.45], [5.52, 6.62, 4.78], [4.64, 9.76, 0.74], [4.05, 4.95, 2.98], [9.54, 4.48, 0.8], [5.75, 9.83, 8.09], [3.25, 2.31, 10.06], [5.28, 7.06, 1.35], [5.64, 3.13, 3.67], [7.19, 8.74, 5.85], [6.59, 7.03, 7.96], [0.95, 5.24, 1.91], [9.52, 8.38, 2.22], [3.71, 5.17, 0.25], [7.92, 1.45, 8.16], [11.12, 11.42, 7.1], [0.46, 8.6, 6.53], [7.8, 6.97, 3.56], [1.31, 5.97, 10.8], [5.99, 4.51, 1.35], [9.89, 7.65, 4.9], [2.72, 9.72, 2.86], [11.38, 10.19, 1.81], [11.31, 7.98, 0.35], [10.63, 3.3, 10.31], [10.1, 5.88, 3.1], [7.33, 3.29, 5.85], [11.37, 5.34, 8.37], [0.87, 1.83, 5.57], [1.82, 8.43, 10.05], [0.68, 5.96, 5.89], [6.13, 9.03, 3.08], [2.12, 6.78, 7.98], [4.2, 2.6, 1.53], [3.78, 4.94, 5.53], [0.69, 7.84, 3.58], [5.81, 1.75, 9.69], [8.07, 2.71, 10.54], [10.08, 0.6, 3.15], [3.18, 7.15, 3.99], [4.75, 4.97, 8.31], [6.05, 5.86, 10.55], [9.05, 4.01, 7.96], [1.27, 0.51, 3.35], [11.44, 2.43, 7.96], [3.71, 0.2, 8.27]], "Si": [[7.4, 1.48, 9.7], [1.92, 0.86, 4.82], [5.25, 5.69, 0.49], [9.66, 2.02, 2.58], [11.36, 11.08, 3.16], [2.76, 8.0, 8.8], [11.16, 1.55, 6.66], [1.32, 7.53, 11.3], [1.19, 5.61, 7.41], [10.41, 9.1, 1.07], [9.37, 7.26, 3.4], [4.97, 3.75, 2.36], [9.42, 3.1, 11.36], [4.16, 5.9, 4.3]]}}, "density": {"method": "The volume that VASP's r²SCAN+rVV10 gave after the learned potential's quench.", "known_error": "It was 4% from the measured density (root mean square) in 45 oxide glasses and dense films.", "g_per_cm3": 3.13}, "thermal_conductivity": {"method": "Calculated by the harmonic theory of Allen and Feldman, in r²SCAN+rVV10 without spin, by our plane-wave PAW DFT code. That relaxed the cell's atoms again at its volume, to 0.003 eV/Å, and found its force constants by perturbation theory, at 500 eV and Γ. They were interpolated to 4×4×4 wavevectors, with the long-ranged forces of the Born charges. A mode's diffusivity sums its couplings to the others by the heat flux, and we gave that sum's delta function a Gaussian's standard deviation of 1.3 meV, which is four spacings of the lower half of the modes. The modes have Bose–Einstein statistics, and the structure is frozen at every temperature. Anharmonicity, the long free paths of sound waves, any electrons' heat and a film's interfaces are left out.", "known_error": "It usually reads low, and it failed its check on films. For about 55 bulk oxide glasses at room temperature, it gave a median 0.8 of the measured value, and 0.65 to 1.1 for eight in ten. About a quarter of those were measured as diffusivities, which we multiplied by our own heat capacities. For 19 oxide and nitride films the median was 0.8 too, but that range was 0.5 to 1.6, and it predicted the changes between one laboratory's films no better than assuming none. In–Zn and In–Ga–Zn oxides read 0.45 to 0.75, and no oxide of Hf or Zr could be checked. Other temperatures are nearly unchecked, and the cold values can be much lower still, as Si₃N₄'s was at 100 K.", "at_300_k_w_per_m_k": 0.66, "along_x_y_and_z_at_300_k_w_per_m_k": [0.558, 0.679, 0.744], "by_temperature_w_per_m_k": {"100 K": 0.405, "150 K": 0.518, "200 K": 0.584, "250 K": 0.628, "300 K": 0.66, "400 K": 0.704, "500 K": 0.731, "600 K": 0.749}}, "dielectric_response": {"method": "Perturbation theory in r²SCAN+rVV10 by our DFT code, on a shifted 2×2×2 mesh, with the ions' part from the harmonic modes at Γ. One soft mode can dominate that part in a cell.", "known_error": "These weren't themselves checked against measurements. In 356 oxide cells both constants were a median 2% above those of a method in VASP, whose static constant erred by about 25% against measured oxides. That one was 1.6 to 1.8 times too high for five of nine films with much La or Zr, and only 0.4 to 0.6 of the four highest measured constants, those of Nb₂O₅, SrTa₂O₆, LaLuO₃ and a bismuth borate.", "electronic_dielectric_constant": 2.45, "static_dielectric_constant": 4.78, "mean_born_charges_e": {"Ge": 3.27, "O": -1.64, "Si": 3.28}}, "run_times": ["r²SCAN+rVV10 relaxation, perturbation theory with a field and Allen–Feldman sums in our DFT code (99 atoms): 546 s on 16 vCPUs (AMD EPYC)."]}